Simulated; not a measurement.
{"film": "amorphous InGaZnO₄", "defect": "one H in an oxygen vacancy", "method": "Plane-wave PAW DFT in VASP 6.6.1, with the potentials In_d, Ga_d_GW, Zn, O and H, at 450 eV, in a periodic amorphous cell of about 72 metal atoms, made self-consistent at the one k-point (¼, ¼, ¼). Each run begins with a rough one in PBEsol, which in a charged cell gives a BRMIX warning, as it starts from neutral atoms. Every run is a single point at a structure that r²SCAN relaxed in our DFT code, in a cell that a learned potential had quenched. A defect's structure is a minimum from a search about one site. It needn't be the lowest there, nor its charge the stable one. The cell has one defect for about 100 O, and a uniform background cancels any charge. Its O are matched to the perfect film's by the least movement, which also names any vacant site, and a distance from the defect is from the nearest of that site and its H. r²SCAN and LAK are meta-GGAs, and HSE06 is a screened hybrid. A quadrupole coupling, as NMR sees it, is C_Q = eQV_zz/h, where V_zz is the largest principal value in size of the electric field gradient at the nucleus, with the atoms at rest and no spin. η is that tensor's asymmetry, from 0 to 1, and near 1 the sign of C_Q means little. Q is 2.85783 for ²H, −25.58 for ¹⁷O, 772 for ¹¹⁵In, 107 for ⁷¹Ga and 122 for ⁶⁷Zn, in mb (Pyykkö, Mol. Phys. 116, 1328, 2018), the last good to 8%. The cores are frozen, so their polarisation is left out. The atoms described are any H, any hydroxyl's O, the nearest metal to any H on metal and, where electrons are trapped, the nearby metal or pair of metals whose spheres gain most s electrons in r²SCAN. Beside an H, those must also match the metals that hold the electrons in our DFT code. If that leaves no O or no metal, the most changed one is added, which is that within 4 Å whose 1s level the defect moves most, up or down. In, Ga and Zn count as bonded to O within 2.65, 2.35 and 2.5 Å, and to H within 2.45, 2.2 and 2.25, and H to O within 1.3.", "film's_making": "The film is modelled by 8 cubic, periodic and stoichiometric cells of 168 atoms, with no surface and no hydrogen of their own. A learned potential cooled each from a melt, at 10 K/ps from 1,900 to 700 K, at no pressure. r²SCAN relaxed the cells to zero pressure, though a cube keeps a shear stress of about 1 GPa, and aged them: it put a vacancy (neutral, and +2) or a proton at each O, or a hydride beside each metal atom, relaxed, undid that and relaxed again, and kept any form that was over 0.04 eV lower with no O–O or metal–metal bond. A wider search can still find lower ones. A sputtered or ALD film isn't made so, and its structure may differ.", "known_errors": "Against PySCF's r²SCAN with all electrons in 11 small molecules, the gradients at In, Ga and Zn were on average 10 to 12% too small with the usual potentials, and 2 to 4% with semicore ones, which free the next s and p shells. With either they were about 4% too small at O, and 3% too large at H. In four cells of amorphous InGaZnO₄, semicore potentials raised In's by 10%, Ga's by 9% and Zn's by 4%. No value here is corrected for that. In five defects' cells with the usual potentials, a cutoff of 600 eV or four k-points moved an element's in r²SCAN by under 1% on average. No larger cell was tried, and no second code has repeated a film.", "lab_check": "Against seven measured couplings of Zn, Ga and O in crystalline oxides and hydroxides, r²SCAN's median miss was 20%, which misses our bar of 15%, LAK's 20% and HSE06's 18%. r²SCAN's were 20 to 26% too small at three Ga, 43% at the one Zn, and up to 17% too large at three O. With semicore potentials, which we tried afterwards, its median miss was 18%. We found none at In or H, or in a film.", "series": "Quadrupole couplings: single H atoms in oxygen vacancies in amorphous InGaZnO₄", "cell": {"name": "cell 3, site 151", "atoms_with_no_defect": "In24 Ga24 Zn24 O96", "side_Å": 12.92, "film's_density_g/cm³": 5.84}, "charge": "−1", "hydrogen_is": "H on metal", "metals_about_the_vacant_site_in_the_perfect_film": "In3Zn", "atoms_within_4_Å_of_the_defect_or_described_below,_by_their_numbers_in_this_cell,_xyz_in_Å": "the vacant site: -1.20 1.32 -0.09; H 167: 0.00 0.00 0.00; Zn 48: -2.39 1.21 1.00; In 1: -0.27 -0.29 -1.67; In 9: -2.26 2.23 -1.34; O 136: 1.38 -0.24 1.77; In 8: 0.66 1.71 1.45; O 86: -1.13 0.87 2.50; O 116: 1.37 2.37 -0.46; O 101: -1.47 -2.01 -1.35; O 162: -1.46 0.80 -2.90; O 80: -3.40 -0.48 0.75; O 148: -0.76 3.42 -2.23; Zn 56: 2.76 -1.09 0.66; In 20: -0.18 -1.10 2.88; O 123: 1.54 0.00 -2.70; O 90: -1.40 -2.22 1.66; O 96: -3.02 3.16 1.77; Ga 45: -2.50 -1.98 0.22; O 161: 2.24 -2.27 -0.95; O 112: 0.05 3.78 1.85; Ga 27: 0.86 3.80 -1.48; O 124: -3.37 4.19 -1.21; Ga 38: -1.64 4.41 2.02; Zn 49: 3.23 2.07 -0.39; O 150: 3.83 0.52 0.52; O 131: -4.22 2.14 -2.54", "about_this_form": ["Its H is bonded as at charge +1, and metals nearby trap the two further electrons. Except in Ga-rich films with no In, such forms nearly always lie over their site's form at +1 in HSE06, even with the Fermi level at the conduction edge."], "nuclei": [{"nucleus": "²H of atom 167", "is": "an H on metal", "neighbours_(and_how_many_O_each_metal_has)": "In at 1.71 Å (3 O), In at 2.33 Å (5 O); nearest O at 2.25 and 2.77 Å", "C_Q_MHz": {"r²SCAN": 0.068, "LAK": 0.072, "HSE06": 0.069}, "η": {"r²SCAN": 0.11, "LAK": 0.11, "HSE06": 0.11}}, {"nucleus": "¹⁷O of atom 136", "is": "the most changed O within 4 Å", "neighbours_(and_how_many_O_each_metal_has)": "Zn at 1.95 Å (5 O), In at 2.10 Å (6 O), In at 2.10 Å (5 O); H at 2.25 Å", "from_the_defect_Å": 2.25, "in_the_perfect_film": "Zn at 2.02 Å (5 O), In at 2.17 Å (6 O), In at 2.27 Å (5 O), In at 2.30 Å (6 O)", "moved_from_there_Å": 1.17, "in_the_perfect_film_in_r²SCAN": {"C_Q_MHz": 2.27, "η": 0.89}, "C_Q_MHz": {"r²SCAN": 4.1, "LAK": 3.84, "HSE06": 4.32}, "η": {"r²SCAN": 0.41, "LAK": 0.43, "HSE06": 0.39}}, {"nucleus": "¹¹⁵In of atom 1", "is": "the nearest metal to an H on metal", "neighbours": "O at 2.04, 2.11 and 2.12 Å; H at 1.71 Å; nearest metal In at 3.23 Å", "from_the_defect_Å": 1.71, "in_the_perfect_film": "O at 2.10, 2.14, 2.16, 2.20 and 2.27 Å; nearest metal In at 3.22 Å", "moved_from_there_Å": 0.41, "in_the_perfect_film_in_r²SCAN": {"C_Q_MHz": 93, "η": 0.73}, "C_Q_MHz": {"r²SCAN": -405, "LAK": -399, "HSE06": -422}, "η": {"r²SCAN": 0.63, "LAK": 0.63, "HSE06": 0.62}}, {"nucleus": "¹¹⁵In of atom 9", "is": "a metal with a share of the trapped electrons", "neighbours": "O at 2.11, 2.26, 2.26 and 2.30 Å; nearest metal Zn at 2.55 Å", "from_the_defect_Å": 1.87, "in_the_perfect_film": "O at 2.05, 2.06, 2.11, 2.19 and 2.19 Å; nearest metal Ga at 2.84 Å", "moved_from_there_Å": 0.36, "s_electrons_gained_in_r²SCAN": 0.18, "in_the_perfect_film_in_r²SCAN": {"C_Q_MHz": 115, "η": 0.93}, "C_Q_MHz": {"r²SCAN": -350, "LAK": -360, "HSE06": -369}, "η": {"r²SCAN": 0.22, "LAK": 0.2, "HSE06": 0.22}}, {"nucleus": "⁶⁷Zn of atom 48", "is": "a metal with a share of the trapped electrons", "neighbours": "O at 1.99, 1.99 and 2.19 Å; nearest metal In at 2.55 Å", "from_the_defect_Å": 1.61, "in_the_perfect_film": "O at 1.92, 1.97, 1.97 and 2.07 Å; nearest metal In at 3.05 Å", "moved_from_there_Å": 0.4, "s_electrons_gained_in_r²SCAN": 0.08, "in_the_perfect_film_in_r²SCAN": {"C_Q_MHz": -14.5, "η": 0.38}, "C_Q_MHz": {"r²SCAN": 27.2, "LAK": 27.7, "HSE06": 27.6}, "η": {"r²SCAN": 0.38, "LAK": 0.41, "HSE06": 0.41}}], "other_atoms_within_4_Å": {"columns": "the atom (and its neighbours), its distance from the defect in Å, C_Q in MHz in the perfect film in r²SCAN, the same here in r²SCAN, LAK and HSE06, and η here in r²SCAN", "rows": ["In 8 (5 O and 1 H, was 6 O) 2.33 -143 -184 -181 -196 0.54", "O 86 (In2Zn2) 2.63 2.04 -2.80 -2.59 -2.92 0.78", "O 116 (InGaZn) 2.77 4.54 5.26 4.92 5.42 0.45", "O 101 (In2Ga) 2.83 5.88 5.51 5.12 5.74 0.25", "O 162 (In2Ga) 2.87 5.33 5.16 4.80 5.40 0.58", "O 80 (GaZn2) 2.96 5.53 5.31 4.95 5.52 0.38", "O 148 (In2Ga) 3.03 5.19 5.65 5.21 5.89 0.12", "Zn 56 (5 O) 3.03 -14.0 15.4 15.7 15.7 0.05", "In 20 (6 O) 3.09 -286 279 276 293 0.77", "O 123 (InGa2) 3.11 5.50 5.12 4.73 5.35 0.40", "O 90 (InGa2) 3.11 4.59 5.21 4.75 5.47 0.38", "O 96 (GaZn3) 3.19 -3.33 -2.82 -2.81 -2.93 0.86", "Ga 45 (4 O) 3.19 10.0 -13.5 -13.5 -14.4 0.73", "O 161 (InGaZn2) 3.32 1.94 2.15 2.05 2.11 0.58", "O 112 (InGa2) 3.37 5.51 5.38 4.95 5.62 0.52", "Ga 27 (4 O) 3.52 -13.6 13.1 13.1 13.6 0.87", "O 124 (InGa2) 3.76 4.13 3.89 3.67 4.03 0.47", "Ga 38 (4 O) 3.77 10.5 10.2 10.1 10.6 0.69", "Zn 49 (3 O) 3.86 51.9 49.1 50.3 50.0 0.11", "O 150 (GaZn2) 3.90 5.83 5.83 5.52 5.98 0.41", "O 131 (In2Ga2) 3.97 -1.78 -1.57 -1.45 -1.69 0.65"]}, "run_times": ["r²SCAN ground state, with core levels and field gradients, in VASP, 2 runs (168 atoms): 440 to 940 s each on 16 vCPUs (AMD EPYC).", "LAK ground state, with core levels and field gradients, in VASP (168 atoms): 1,076 s on 16 vCPUs (Intel Xeon).", "HSE06 ground state, with core levels and field gradients, in VASP (168 atoms): 3,388 s on 16 vCPUs (Intel Xeon)."]}